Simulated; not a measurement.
{"formula": "YMn6As4", "space_group": "P-6m2", "property": "plasma frequency and Fermi velocity", "method": {"name": "r²SCAN", "program": "The DFT code and BoltzTraP2 26.3.1", "known_error": "In our tests on 28 metals, its plasma frequencies missed the measured ones by 13% in the median and were mostly too high, most of all in the magnets Fe and FeSn, at 1.7 and 2.6 times the measured."}, "notes": ["BoltzTraP2 interpolated the bands from 190 irreducible k-points. The sums over the Fermi surface are at 300 K, without spin–orbit coupling, averaged over magnetic domains. The plasma frequency is Drude's, unscreened. All electrons are taken to have one mean free path λ, which isn't calculated. Correlations that make electrons heavier are left out.", "These are the figures of the magnetic order that is given, and can change much with that order.", "The remaining notes are on the crystal's structure and ground state.", "r²SCAN can give a metal moments that are too large, or that the real one lacks, and can choose the wrong order.", "r²SCAN's large moments on Mn made several metals' volumes over 5% too large in our tests."], "caution": "The crystal's structure or ground state is in some doubt; see the notes after the results.", "values": {"plasma_frequency_eV": 2.01, "rms_fermi_velocity_1e5_m_per_s": 2.55, "resistivity_times_mean_free_path_1e-16_ohm_m2": 33.2, "lowest_plasma_frequency_eV": 1.66, "highest_plasma_frequency_eV": 2.57, "resistivity_times_mean_free_path_along_best_axis_1e-16_ohm_m2": 21.1, "resistivity_times_mean_free_path_along_worst_axis_1e-16_ohm_m2": 46.7, "spin_polarisation_of_current_percent": 7}, "structure": {"cell": {"a": 7.491, "c": 3.803}, "sites": [["Y", "1a", 0, 0, 0], ["Mn", "3j", 0.537, 0.463, 0], ["Mn", "3k", 0.2045, 0.7955, 0.5], ["As", "1c", "1/3", "2/3", 0], ["As", "3k", 0.8233, 0.1767, 0.5]], "relaxed_in": "r²SCAN", "starting_structure": "a calculated one from the Alexandria database"}, "ground_state": {"method": "r²SCAN", "program": "dft", "energy_above_hull_meV_per_atom": 59, "magnetic_order": "ferrimagnetic"}, "notes_on_the_results": {"notes": ["The plasma frequency is 1.66 eV in the ab plane and 2.57 along c, with a root mean square of 2.01.", "The resistivity times λ is 46.7 × 10⁻¹⁶ Ω m² in the ab plane and 21.1 along c, with a harmonic mean of 33.2.", "The mean plasma frequency is 1.47 eV for the majority spin and 1.37 eV for the minority spin, which add in squares. In these sums the two spins have 0.21 and 0.19 states per eV and atom, with root-mean-square velocities of 2.56 and 2.54 × 10⁵ m/s. With one relaxation time, the current's spin polarisation is 7%, in favour of the majority spin.", "The remaining notes are on the crystal's structure and ground state.", "A non-collinear magnetic order, of which none was calculated, is likely to be lower.", "In its magnetic order, a distortion shifts atoms by up to 0.06 Å, which is averaged out in the structure that is given."]}, "run_times": {"this_property": ["r²SCAN single point with band energies, 3 runs (11 atoms, 480 k-points, spin-polarised): from 26 s (bands at 79 k-points) to 77 s (bands at 320 k-points) on 16 vCPUs (AMD EPYC), summing to 2.5 min.", "BoltzTraP2, band interpolation and Boltzmann transport, 2 runs (11 atoms, 10 bands): 4 s (190 irreducible k-points) and 5 s (79 irreducible k-points) on 4 vCPUs (AMD EPYC).", "Together these used 41 vCPU-minutes."]}}